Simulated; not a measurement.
{"formula": "Pd8Au2Sn", "space_group": "C2/m", "property": "optical response and colour of a metal", "method": {"name": "r²SCAN", "program": "dft", "known_error": "In our tests on 21 metals, its reflectance near 633 nm missed the measured one by 4 percentage points in the median, but by 19 to 28 in copper, TiN and AuAl₂, and in an earlier test by 38 in VN."}, "notes": ["The spectrum is that of independent particles, without local fields or spin–orbit coupling. The free electrons' damping isn't calculated, but taken as 0.1 eV. The transitions between bands are smeared by 0.1 eV, and their lifetimes, which would smooth peaks and dips, are left out.", "A reflectance is a flat surface's at normal incidence, and the colour is that of its mirror reflection in daylight. They and ε are means over polarisations. The film is free-standing and has that mean ε, and the sunlight is AM1.5G. The sphere is far smaller than the wavelength, and a value for a range is a mean over photon energy.", "The lowest plasmon is taken as the first energy at which ε₁ rises through zero with an ε₂ under 2, or under 5 if that zero is sharp."], "structure": {"cell": {"a": 14.253, "b": 4.02, "c": 6.27, "beta": 105.4}, "sites": [["Pd", "4i", 0.0893, 0, 0.451], ["Pd", "4i", 0.1798, 0, 0.9084], ["Pd", "4i", 0.3647, 0, 0.8224], ["Pd", "4i", 0.4557, 0, 0.2743], ["Au", "4i", 0.2741, 0, 0.361], ["Sn", "2a", 0, 0, 0]], "relaxed_in": "r²SCAN", "starting_structure": "a guess, made by putting other elements into another crystal's structure, and relaxing or resizing it with learned potentials"}, "values": {"unscreened_plasma_energy_of_free_electrons_eV": 4.16, "least_unscreened_plasma_energy_over_polarisations_eV": 3.85, "polarisation_of_plasmon_and_onset": "in the direction in which the crystal conducts best", "lowest_plasmon_eV": null, "interband_onset_eV": null, "reflectance_percent": {"450 nm": 57, "550 nm": 61, "633 nm": 64, "650 nm": 65}, "permittivity_at_633_nm": {"ε1": -9.4, "ε2": 19}, "interband_ε2": {"0.5 eV": 90, "0.75 eV": 62, "1 eV": 45, "1.25 eV": 33, "1.5 eV": 26, "2 eV": 18, "3 eV": 10, "5 eV": 5.4}, "plasmonic_quality_−ε1/ε2_at_633_nm": 0.49, "colour_CIELAB": {"L*": 82, "a*": 1, "b*": 4, "C*": 4}, "sunlight_absorbed_by_an_opaque_piece_percent": 33, "daylight_through_a_10_nm_film_percent": 25, "width_of_hyperbolic_range_eV": 0.0, "absorption_of_a_small_sphere_in_water_um2_per_um3": {"400 to 700 nm": 19, "700 to 1350 nm": 4.2}, "mean_interband_ε2_from_800_to_2500_nm": 49}, "ground_state": {"method": "r²SCAN", "program": "dft", "energy_above_hull_meV_per_atom": 0, "magnetic_order": "none"}, "notes_on_the_results": {"notes": ["The free electrons' plasma energy is 4.16 eV (4.6 at 53° from c, 4.0 along b and 3.9 at 37° from a). The plasmon is given for light polarised in the direction in which the crystal conducts best. That polarisation's ε₁ first rises through zero at 7.04 eV, but with an ε₂ of 3.4 that is too damped to count as a plasmon. With such a loss a zero counts only if its width is under a fifth of its energy, and this one's width is more than that energy. That polarisation has no plasmon up to 24 eV.", "For light polarised in the direction in which the crystal conducts best, the ε₂ of the transitions between bands is already over 1 at 0.3 eV, the lowest energy that is looked at, so no onset is given.", "The absorption of a small sphere of it in water has no strong, clear peak between 0.5 and 5 eV, but rises to 79 μm² per μm³ by 5 eV. The sphere's plasmon needs ε₁ near −3.5 and a small ε₂.", "From 7.04 eV to 7.44 eV, ε₁ is negative for one polarisation and positive for another. But to count as hyperbolic it has to be larger in size than ε₂ in both, and no such range is 0.05 eV wide. Within that stretch it comes nearest at 7.24 eV, where ε is −0.11 + 3.5i at 23° from a and 0.13 + 3.3i at 38° from c."]}, "run_times": {"this_property": ["r²SCAN single point with independent-particle optics (11 atoms, 392 k-points, 196-point k-mesh for the optics, 192 bands, k·p interpolation between the k-points): 70 s on 16 vCPUs (AMD EPYC)."]}}